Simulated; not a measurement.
{"formula": "Ni2IrPt3", "space_group": "Cmmm", "property": "Bader charges", "method": {"name": "r²SCAN, with Bader's analysis of the density", "program": "our DFT code", "known_error": "In our tests on over 100 crystals, our DFT code's and VASP's mean charges of an element differed by 0.01 e in the median, and by about 0.3 e at most, in perchlorates, where our DFT code's match a calculation with all the electrons."}, "notes": ["A Bader charge is not an oxidation state: in a salt it's usually smaller, and in an alloy it also counts how the atoms share the space.", "Our own script averages the atoms' charges, and gives any maximum of the density on a bond between two like atoms of a non-metal or metalloid to those atoms.", "Electrons between the atoms, as in an electride, count as an atom's unless the density has a maximum there.", "The values leave out spin–orbit coupling.", "The remaining notes are on the crystal's structure and ground state.", "r²SCAN can give a metal moments that are too large, or that the real one lacks, and can choose the wrong order."], "structure": {"cell": {"a": 3.839, "b": 11.511, "c": 7.423}, "sites": [["Ni", "2a", 0, 0, 0], ["Ni", "2d", 0, 0, 0.5], ["Ni", "4i", 0, 0.3332, 0], ["Ir", "4j", 0, 0.334, 0.5], ["Pt", "4l", 0, 0.5, 0.241], ["Pt", "8n", 0, 0.1655, 0.2401]], "relaxed_in": "r²SCAN", "starting_structure": "a calculated one from the Alexandria database"}, "values": {"mean_charges_e": {"Ni": 0.43, "Ir": 0.05, "Pt": -0.3}, "mean_basin_volumes_Å3": {"Ni": 9.9, "Ir": 14.9, "Pt": 15.8}}, "ground_state": {"method": "r²SCAN", "program": "our DFT code", "energy_above_hull_meV_per_atom": 77, "magnetic_order": "ferromagnetic"}, "run_times": {"this_property": ["Our DFT code, r²SCAN single point with Bader charges (12 atoms, 540 k-points, spin-polarised): 98 s on 16 vCPUs (Intel Xeon)."]}}